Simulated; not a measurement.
{"subject": "A step of wet etching: the Si–Si bond of SiH₂(SiH₃)–SiH₃, attacked in water by HO₂⁻, as an oxidant, with 6 further water molecules", "context": "The cluster is a free molecule that stands for one site of silicon, with no lattice to hold it. The etchant is met in the SC-1 clean. Clusters and etchants are crossed systematically, so this needn't be a workable etch, and one step's rate isn't a film's etch rate.", "cluster_smiles": "[SiH3][SiH2:1][SiH3:2]", "etchant_smiles": "[O-:3][OH:4]", "numbered_atoms": "1 is the centre, 2 leaves it, and 3 or an atom like it attacks, and parts from 4. Protons on N, O, S and halogens are free to move, so the names are of the starting forms.", "total_charge": -1, "method": {"search": "A learned potential (OrbMol-v2), with a correction for the solvent that we fitted to DFT, searched at random for the complexes, intermediates and saddles, with protons passing directly or by way of the other molecules. It kept only paths on which the named etchant breaks the named bond, though a water may bind the centre too, and which leave the cluster's other bonds whole. So an attack by another of the molecules, on another bond or on a capping group may be faster. Most of that search ran on a quicker network that we taught to copy the potential, which then refined the lowest. All structures are closed shells, so no path by way of radicals, or of the solid's own electrons and holes, was searched.", "structures_and_vibrations": "B3LYP-D4 in PySCF, in a C-PCM continuum of water with SMD's radii (but at least 2 Å for metals), then converged the lowest candidates, followed each saddle downhill to both its ends by relaxations in short steps, and gave the vibrations, by differences of its forces. Its basis is def2-SVP on H to F, and def2-TZVP on heavier atoms without the main groups' f functions, with diffuse functions on N, chalcogens and halogens. Every structure, vibration and energy here is from DFT or beyond. ", "energies": "Final energies are single points by PySCF, in the def2-TZVPD basis with density fitting, in SMD's continuum of water at 25 °C, with SMD18's radii for Br and I and at least 2 Å for each metal. Elements past Kr have def2's scalar-relativistic core potentials, and there is no other relativity, no spin–orbit coupling and no counterpoise correction. The second continuum is C-PCM, with 1.2 times the van der Waals radii (1.32 Å for H, and at least 2.4 Å for metals) and no surface tensions. The values in a vacuum are on the same structures. There most ions with two or more negative charges don't bind their last electrons, which only the basis holds in. CCSD(T) is a composite estimate of its basis limit in a vacuum, with ωB97M-V's solvation energy added: Hartree–Fock in quadruple zeta, MP2's correlation extrapolated from triple and quadruple zeta (both by PySCF), and Psi4's DLPNO-CCSD(T) less its local MP2 in triple zeta, with its normal cut-offs, but for a tight one on pairs and looser ones on triples. The bases are jun-cc-pV(n+d)Z for H, B to F and Al to Cl, cc-pwCVnZ for the d block, and aug-cc-pwCVnZ less its highest diffuse shell for the heavier p block, with core potentials from Cu on. The d block's outer cores and the heavier p block's d shells are correlated, and other cores are frozen. On 14 small reactions of ours, the local approximation was 0.014 eV (0.6% of their mean size) from canonical CCSD(T) on average, and at most 0.04 eV (3%), and bound every complex a little too weakly.", "charges_and_bond_orders": "Charges, Wiberg's bond orders (both in intrinsic atomic orbitals) and frontier levels are ωB97M-V's in SMD. Atoms are numbered by their lines in that point's own structure, and angles are in degrees.", "free_energies": "A free energy adds to each method's energy the zero-point and thermal terms of a rigid rotor and harmonic oscillator, with Grimme's free-rotor entropy for soft modes, at 1 mol/L. Each state is the lowest arrangement that was found for it, with no symmetry number or entropy of conformers, so values are for one bond. Changes of conformer and of hydrogen bonds, the moves of protons away from an intermediate's centre or within the reactants' and products' complexes, and a metal's uptake of water are all taken to be fast.", "barriers_and_rates": "The barrier is the largest rise in free energy along the path, from the separate reactants, their complex, or any intermediate that is reached before that rise's top. B3LYP-D4, with estimated thermal terms, judges which minima off the path are so reached. But where such a minimum seemed deep enough to raise the barrier, and its way in lay within about 30 kJ/mol of that top, ωB97M-V at 25 °C settles it for all methods. Every method's barrier is along the path that is lowest by ωB97M-V, which needn't be its own lowest. Rates are Eyring's, with no tunnelling or recrossing. The continuum is that of pure water at 25 °C at every temperature, which is a rough stand-in for a hot or concentrated bath, and its own entropy is counted in the energy. Bringing molecules together costs a gas's entropy here, so a barrier from the separate reactants probably grows too fast with temperature, by roughly 15 kJ/mol in 100 K, and these rates give no reliable activation energy."}, "known_errors": "These calculations missed their check against measurements, in every method. On 31 measured rates of molecules in water, ωB97M-V's barriers are 13 kJ/mol (17%) off on average, which is over a hundredfold in rate. It orders 49 of 53 clearly different pairs of molecules' rates rightly, but its differences are about as far off as the measured ones are large. Against 19 etch rates of Si, Ge and their compounds, each taken as one site's barrier, it's 27 kJ/mol (30%) off, and orders only 16 of 21 clear pairs rightly, so it doesn't predict selectivities. Its 22 activation energies are 30 kJ/mol (51%) too low on average. No molecule tested an oxidation, fluoride's attack on Si, or any bond of Si or Ge but Si–O, and nothing tested HfO₂, ZrO₂, a low-k film or any III–V compound but AlN. For Si–Si and Si–H bonds, ωB97M-V's barriers are 4 kJ/mol (5%) off on average against five etch rates of silicon, in baths with no oxidant. In our oxidations by peroxides, ωB97M-V is on average 14 kJ/mol (about 12% of the barrier) above CCSD(T) at 100 highest saddles whose O–O is over 1.7 Å, by up to 49, but on average level with it at 292 shorter ones. So a barrier with a long O–O is probably too high, and its choice between two mechanisms with unlike O–O lengths is unreliable. The products' complex is the lowest oxidised form that was found, which may lie further steps beyond the last saddle. In our own tests, three new searches in place of the one, with an earlier and less thorough way of following them up, moved 102 barriers by 4 kJ/mol (6%) on average, 13 of them by over 10, and by at most 26. Converging and vibrating the structures again in a triple-zeta basis on every atom moved 21 smaller cases' barriers by 1.2 kJ/mol (1.4%) on average, and by at most 4. The forces leave out the grid's response. Adding it, on a finer grid, moved 34 structures' free energies by 0.3 kJ/mol on average (0.4% of a typical barrier), and by at most 3.", "separate_reactants": {"about": "The zero of every level is the cluster alone at 1 mol/L, and the etchant together with its waters at 1 mol/L, each in the continuum. The etchant's waters are arranged as in a further search, for forms with fewer hydrogen bonds, whose softer vibrations lower the free energy. ", "cluster": {"centre": "Si2", "centre's_charge": 0.2, "centre's_neighbours": [{"atoms": "Si2–Si3", "group": "SiH₃, which leaves", "length_ang": 2.348, "bond_order": 1.01, "charge": 0.4}, {"atoms": "Si2–Si1", "group": "SiH₃", "length_ang": 2.347, "bond_order": 1.01, "charge": 0.4, "angle_from_the_leaving_atom": 111}, {"atoms": "Si2–H7", "group": "H", "length_ang": 1.489, "bond_order": 0.96, "charge": -0.11, "angle_from_the_leaving_atom": 110}, {"atoms": "Si2–H8", "group": "H", "length_ang": 1.489, "bond_order": 0.96, "charge": -0.11, "angle_from_the_leaving_atom": 110}], "highest_filled_eV": -9.796, "lowest_empty_eV": 1.121}, "etchant_with_its_waters": {"molecules": "HO₂⁻ + 6 H₂O", "highest_filled_eV": -8.924}}, "mechanism": "oxidation in several steps", "lowest_path_found": [{"point": "the reactants' complex", "molecules": "Si₃H₈ + HO₂⁻ + 6 H₂O", "free_energy_at_25_C_kJ_per_mol": {"ωB97M-V": 43.6, "r²SCAN-D4": 40.7, "ωB97M-V in C-PCM": 33.9}, "energy_without_thermal_terms_by_ωB97M-V_kJ_per_mol": -28.6, "centre": "Si2", "centre's_charge": 0.22, "centre's_neighbours": [{"atoms": "Si2–Si3", "group": "SiH₃, which leaves", "length_ang": 2.341, "bond_order": 1.0, "charge": 0.41}, {"atoms": "Si2–Si1", "group": "SiH₃", "length_ang": 2.342, "bond_order": 1.0, "charge": 0.4, "angle_from_the_leaving_atom": 112}, {"atoms": "Si2–H15", "group": "H", "length_ang": 1.499, "bond_order": 0.93, "charge": -0.15, "angle_from_the_leaving_atom": 109}, {"atoms": "Si2–H16", "group": "H", "length_ang": 1.486, "bond_order": 0.96, "charge": -0.12, "angle_from_the_leaving_atom": 111}]}, {"point": "saddle 1", "what": "Between the two ends of its descents, Si3–O4 forms.", "unstable_mode_per_cm": "74i", "that_mode_mostly_changes": ["Si3–O4"], "free_energy_at_25_C_kJ_per_mol": {"ωB97M-V": 46.4, "PBE0-D3(BJ)": 47.2, "r²SCAN-D4": 42.9, "ωB97M-V in C-PCM": 37.2}, "energy_without_thermal_terms_by_ωB97M-V_kJ_per_mol": -31.4, "centre": "Si2", "centre's_charge": 0.18, "centre's_neighbours": [{"atoms": "Si2–Si3", "group": "SiH₃(O), which leaves", "length_ang": 2.344, "bond_order": 0.98, "charge": 0.45}, {"atoms": "Si2–Si1", "group": "SiH₃", "length_ang": 2.347, "bond_order": 1.01, "charge": 0.39, "angle_from_the_leaving_atom": 108}, {"atoms": "Si2–H15", "group": "H", "length_ang": 1.487, "bond_order": 0.96, "charge": -0.12, "angle_from_the_leaving_atom": 115}, {"atoms": "Si2–H16", "group": "H", "length_ang": 1.493, "bond_order": 0.95, "charge": -0.12, "angle_from_the_leaving_atom": 110}], "other_changing_bonds": [{"atoms": "Si3–O4", "length_ang": 2.365, "bond_order": 0.15}]}, {"point": "intermediate 1", "what": "an intermediate with the bond whole", "molecules": "Si₃H₉O₂⁻ + 6 H₂O", "free_energy_at_25_C_kJ_per_mol": {"ωB97M-V": 34.8, "PBE0-D3(BJ)": 35.9, "r²SCAN-D4": 31.5, "ωB97M-V in C-PCM": 24.4}, "energy_without_thermal_terms_by_ωB97M-V_kJ_per_mol": -44.1, "centre": "Si2", "centre's_charge": 0.14, "centre's_neighbours": [{"atoms": "Si2–Si3", "group": "SiH₃(O), which leaves", "length_ang": 2.367, "bond_order": 0.93, "charge": 0.53}, {"atoms": "Si2–Si1", "group": "SiH₃", "length_ang": 2.347, "bond_order": 1.01, "charge": 0.39, "angle_from_the_leaving_atom": 108}, {"atoms": "Si2–H15", "group": "H", "length_ang": 1.493, "bond_order": 0.94, "charge": -0.13, "angle_from_the_leaving_atom": 119}, {"atoms": "Si2–H16", "group": "H", "length_ang": 1.493, "bond_order": 0.96, "charge": -0.12, "angle_from_the_leaving_atom": 109}]}, {"point": "saddle 2", "what": "Between the two ends of its descents, Si2–O4 forms, Si2–Si3 breaks and O4–O5 breaks.", "unstable_mode_per_cm": "540i", "that_mode_mostly_changes": ["O4–O5", "Si2–O4"], "free_energy_at_25_C_kJ_per_mol": {"ωB97M-V": 70.4, "PBE0-D3(BJ)": 60.1, "r²SCAN-D4": 31.5, "ωB97M-V in C-PCM": 59.6}, "energy_without_thermal_terms_by_ωB97M-V_kJ_per_mol": 0.6, "centre": "Si2", "centre's_charge": 0.15, "centre's_neighbours": [{"atoms": "Si2–Si3", "group": "SiH₃(O), which leaves", "length_ang": 2.472, "bond_order": 0.68, "charge": 0.67}, {"atoms": "Si2–Si1", "group": "SiH₃", "length_ang": 2.349, "bond_order": 1.0, "charge": 0.38, "angle_from_the_leaving_atom": 103}, {"atoms": "Si2–O4", "group": "O(O)(Si)", "length_ang": 2.565, "bond_order": 0.18, "charge": -0.58, "hydrogen_bonds_accepted": 2, "angle_from_the_leaving_atom": 41}, {"atoms": "Si2–H15", "group": "H", "length_ang": 1.489, "bond_order": 0.94, "charge": -0.14, "angle_from_the_leaving_atom": 128}, {"atoms": "Si2–H16", "group": "H", "length_ang": 1.495, "bond_order": 0.95, "charge": -0.13, "angle_from_the_leaving_atom": 104}], "other_changing_bonds": [{"atoms": "O4–O5", "length_ang": 1.669, "bond_order": 0.76}]}, {"point": "the products' complex", "molecules": "Si₂H₆O + SiH₃O⁻ + 6 H₂O", "free_energy_at_25_C_kJ_per_mol": {"ωB97M-V": -479.0, "PBE0-D3(BJ)": -462.1, "r²SCAN-D4": -474.3, "ωB97M-V in C-PCM": -493.7}, "energy_without_thermal_terms_by_ωB97M-V_kJ_per_mol": -559.0, "centre": "Si2", "centre's_charge": 0.85, "centre's_neighbours": [{"atoms": "Si2–Si3", "group": "SiH₃(O), which leaves", "length_ang": 4.201, "bond_order": 0, "charge": 1.0}, {"atoms": "Si2–Si1", "group": "SiH₃", "length_ang": 2.353, "bond_order": 0.96, "charge": 0.34}, {"atoms": "Si2–O4", "group": "OH", "length_ang": 1.656, "bond_order": 0.76, "charge": -0.9, "hydrogen_bonds_accepted": 2}, {"atoms": "Si2–H15", "group": "H", "length_ang": 1.486, "bond_order": 0.93, "charge": -0.15}, {"atoms": "Si2–H16", "group": "H", "length_ang": 1.489, "bond_order": 0.9, "charge": -0.17}]}], "barrier": {"at_25_C_kJ_per_mol": {"ωB97M-V": 70.4, "PBE0-D3(BJ)": 60.1, "r²SCAN-D4": 42.9, "LC-ωPBE-D3(BJ)": 99.7, "ωB97M-V in C-PCM": 59.6}, "range_over_the_methods_kJ_per_mol": 56.8, "that_range_as_percent_of_ωB97M-V's_barrier": 81, "by_ωB97M-V_it_runs": "from the separate reactants to saddle 2", "its_parts_by_ωB97M-V_kJ_per_mol": {"energy_in_a_vacuum": -75.8, "the_continuum": 76.4, "zero_point_energy": 10.9, "thermal_enthalpy": -3.8, "minus_T_times_entropy": 62.7}, "the_same_rise_by_the_structures'_B3LYP-D4_kJ_per_mol": 70.7}, "rates": [{"celsius": 25, "barrier_by_ωB97M-V_kJ_per_mol": 70.4, "log10_of_the_rate_per_second_with_1_mol_per_L_of_etchant": {"ωB97M-V": 0.5, "PBE0-D3(BJ)": 2.3, "r²SCAN-D4": 5.3, "LC-ωPBE-D3(BJ)": -4.7, "ωB97M-V in C-PCM": 2.4}, "log10_of_the_dilute_rate_constant_from_the_separate_reactants_by_ωB97M-V_L_per_mol_s": 0.5}, {"celsius": 80, "barrier_by_ωB97M-V_kJ_per_mol": 81.6, "log10_of_the_rate_per_second_with_1_mol_per_L_of_etchant": {"ωB97M-V": 0.8, "PBE0-D3(BJ)": 2.3, "r²SCAN-D4": 4.8, "LC-ωPBE-D3(BJ)": -3.5, "ωB97M-V in C-PCM": 2.4}}], "other_minima": [{"point": "intermediate 2", "what": "an adduct", "molecules": "Si₃H₉O₂⁻ + 6 H₂O", "free_energy_at_25_C_kJ_per_mol": {"ωB97M-V": 39.7, "PBE0-D3(BJ)": 42.9, "r²SCAN-D4": 38.2, "ωB97M-V in C-PCM": 25.5}, "energy_without_thermal_terms_by_ωB97M-V_kJ_per_mol": -39.6, "centre": "Si2", "centre's_charge": 0.37, "centre's_neighbours": [{"atoms": "Si2–Si3", "group": "SiH₃, which leaves", "length_ang": 2.347, "bond_order": 0.97, "charge": 0.35}, {"atoms": "Si2–Si1", "group": "SiH₃", "length_ang": 2.348, "bond_order": 0.97, "charge": 0.35, "angle_from_the_leaving_atom": 119}, {"atoms": "Si2–O4", "group": "O(O)", "length_ang": 1.961, "bond_order": 0.31, "charge": -0.53, "hydrogen_bonds_accepted": 2, "angle_from_the_leaving_atom": 93}, {"atoms": "Si2–H15", "group": "H", "length_ang": 1.572, "bond_order": 0.76, "charge": -0.28, "angle_from_the_leaving_atom": 90}, {"atoms": "Si2–H16", "group": "H", "length_ang": 1.5, "bond_order": 0.89, "charge": -0.16, "angle_from_the_leaving_atom": 120}]}], "net_reaction": {"about": "That bond's reaction with the neutral reagent, between separate molecules in the continuum with no explicit water, each at 1 mol/L but for water, which is pure. The path's own products may differ from these, as by taking up water. Against eight measured equilibria, ωB97M-V's net reactions are 28 kJ/mol (109%) too favourable for the four in which HF replaces a borate's OH, and 6 (47%) off on average for the rest.", "smiles": "OO + [SiH3][SiH2][SiH3] >> O + [SiH3]O[SiH2][SiH3]", "free_energy_at_25_C_kJ_per_mol": {"ωB97M-V": -490.0, "PBE0-D3(BJ)": -463.2, "r²SCAN-D4": -476.5, "CCSD(T)": -498.5, "ωB97M-V in C-PCM": -492.0}, "energy_without_thermal_terms_by_ωB97M-V_kJ_per_mol": -505.6}, "other_saddles_or_held_points": {"about": "These are the structures' own B3LYP-D4 energies, with no thermal terms, above the reactants' complex. None is on the paths above.", "list": [{"between": ["the reactants' complex", "intermediate 2"], "is_a_saddle": true, "energy_kJ_per_mol": 4.9, "changing_bonds_ang": ["Si–O 2.35"]}, {"between": ["the products' complex", "intermediate 2"], "is_a_saddle": true, "energy_kJ_per_mol": 30.8, "changing_bonds_ang": ["Si–Si 2.47", "Si–O 2.55", "O–O 1.70"]}]}, "starts_in_the_search": 8039, "series": ["Si–SiH₃, with H or SiH₃ on the centre, in which what changes is the number of SiH₃ groups on the centre", "Si(SiH₃)–SiH₃, with H or OH on the centre, in which what changes is the number of OH groups on the centre", "Si(SiH₃)–SiH₃, with H or F on the centre, in which what changes is the number of F groups on the centre", "MH₂ with two M′H₃ groups, one of which leaves, in which what changes is the elements M and M′", "SiH₂(SiH₃)–SiH₃ with each etchant"], "structures_ang": {"the separate cluster": ["Si 0.111 -1.782 0.814", "Si -0.860 0.305 0.353", "Si 0.521 1.559 -1.073", "H 0.327 -2.533 -0.451", "H 1.427 -1.596 1.481", "H -0.759 -2.597 1.703", "H -2.189 0.105 -0.289", "H -1.071 1.049 1.626", "H -0.070 2.893 -1.359", "H 0.709 0.839 -2.360", "H 1.854 1.757 -0.445"], "the reactants' complex": ["Si -0.542 2.160 -2.913", "Si 0.745 0.212 -3.100", "Si 2.820 0.446 -2.044", "O 0.194 0.443 -0.356", "O 0.545 1.434 0.662", "O 0.929 -1.738 0.684", "O -1.289 -1.082 3.603", "O -2.341 -0.011 -0.143", "O -1.720 -2.406 1.156", "O -1.787 1.302 2.248", "O 1.488 -1.124 3.256", "H 0.057 3.119 -1.951", "H -1.931 1.858 -2.477", "H -0.644 2.866 -4.224", "H 0.974 -0.067 -4.554", "H 0.008 -0.973 -2.588", "H 2.890 1.700 -1.251", "H 3.110 -0.703 -1.145", "H 3.930 0.503 -3.040", "H -0.233 1.420 1.269", "H -0.758 -2.344 0.949", "H 1.604 -2.148 0.124", "H -0.304 -1.078 3.593", "H -1.522 -1.615 2.807", "H -1.354 0.202 -0.307", "H -2.816 0.248 -0.946", "H 0.668 -0.838 0.219", "H -2.099 -1.654 0.648", "H -2.223 0.931 1.450", "H -1.628 0.507 2.813", "H 1.376 -1.344 2.293", "H 1.853 -0.226 3.264"], "saddle 1": ["Si 2.065 -1.017 -3.658", "Si 0.216 0.214 -2.901", "Si 0.985 1.878 -1.441", "O 0.499 0.138 0.086", "O 1.169 0.355 1.366", "O 0.690 -2.490 -0.002", "O -2.023 1.005 3.124", "O -2.071 0.153 0.511", "O -1.769 -2.530 1.274", "O 0.060 2.652 2.403", "O -0.226 -1.177 3.251", "H 3.051 -0.110 -4.308", "H 1.688 -2.063 -4.648", "H 2.746 -1.689 -2.519", "H -0.772 -0.725 -2.305", "H -0.433 0.830 -4.095", "H -0.003 2.587 -0.589", "H 2.316 1.678 -0.815", "H 1.316 2.967 -2.451", "H 0.814 1.229 1.670", "H -0.931 -2.664 0.771", "H 0.712 -2.782 -0.925", "H -1.442 0.253 3.380", "H -2.219 0.793 2.181", "H -2.501 0.522 -0.275", "H -1.069 0.189 0.327", "H 0.652 -1.482 -0.039", "H -2.068 -1.647 0.963", "H -0.745 2.165 2.714", "H -0.250 3.201 1.666", "H -0.789 -1.745 2.680", "H 0.334 -0.688 2.603"], "intermediate 1": ["Si -0.902 1.251 -3.608", "Si 0.732 -0.215 -2.778", "Si 2.026 0.973 -1.191", "O 0.997 -0.022 0.160", "O 1.406 0.336 1.514", "O 1.366 -2.690 0.279", "O -2.047 0.713 2.829", "O -1.696 -0.228 0.256", "O -1.240 -2.837 1.240", "O -0.066 2.511 2.205", "O -0.085 -1.259 3.300", "H -1.939 1.487 -2.562", "H -1.601 0.738 -4.820", "H -0.310 2.571 -3.957", "H 0.017 -1.452 -2.346", "H 1.610 -0.606 -3.920", "H 1.504 2.229 -0.570", "H 3.274 0.406 -0.597", "H 2.749 1.710 -2.360", "H 0.908 1.181 1.689", "H -0.340 -2.930 0.848", "H 1.515 -3.020 -0.619", "H -1.430 0.039 3.194", "H -2.107 0.438 1.884", "H -2.097 0.136 -0.547", "H -0.713 -0.087 0.164", "H 1.277 -1.702 0.180", "H -1.580 -2.016 0.824", "H -0.854 1.971 2.472", "H -0.361 3.030 1.442", "H -0.521 -1.902 2.696", "H 0.509 -0.753 2.701"], "saddle 2": ["Si -0.634 2.013 -3.340", "Si 0.546 0.198 -2.430", "Si 2.338 1.281 -1.115", "O 1.394 0.248 -0.010", "O 1.880 0.273 1.587", "O 1.344 -2.577 -0.054", "O -1.548 0.944 3.338", "O -2.723 -0.887 -0.096", "O -1.198 -2.753 1.160", "O -1.165 1.227 0.600", "O 0.102 -1.194 3.072", "H -1.535 2.611 -2.317", "H -1.480 1.622 -4.504", "H 0.294 3.079 -3.803", "H -0.468 -0.784 -1.956", "H 1.285 -0.472 -3.544", "H 2.046 2.605 -0.488", "H 3.677 0.754 -0.689", "H 2.780 1.793 -2.499", "H 2.712 -0.222 1.494", "H -1.815 -2.136 0.684", "H 0.463 -2.740 0.342", "H -1.102 1.594 3.902", "H -0.956 0.144 3.347", "H -2.628 -1.003 -1.054", "H -2.172 -0.086 0.115", "H 1.405 -1.598 -0.081", "H -1.715 -3.544 1.371", "H -1.269 1.220 1.579", "H -0.252 0.904 0.429", "H -0.375 -1.791 2.452", "H 0.768 -0.726 2.508"], "the products' complex": ["Si -2.404 -2.887 0.409", "Si -0.083 -2.805 0.788", "Si -1.410 0.782 2.525", "O 0.529 -1.352 0.282", "O -0.526 0.754 1.171", "O 1.887 1.958 1.052", "O 1.170 3.112 -1.378", "O 3.049 -0.284 -0.262", "O 2.260 0.880 -2.704", "O -1.252 1.706 -1.162", "O -0.122 -0.545 -2.350", "H -2.697 -2.816 -1.048", "H -3.086 -1.744 1.072", "H -2.985 -4.150 0.942", "H 0.606 -3.865 0.008", "H 0.206 -3.037 2.231", "H -0.909 1.795 3.505", "H -1.396 -0.537 3.228", "H -2.843 1.114 2.264", "H 0.090 -0.488 0.670", "H 2.422 1.225 0.675", "H 0.986 1.546 1.160", "H 1.492 2.814 -0.493", "H 0.252 2.763 -1.401", "H 2.222 -0.777 -0.061", "H 2.879 0.100 -1.153", "H 1.440 0.333 -2.707", "H 1.954 1.733 -2.317", "H -1.057 1.370 -0.232", "H -2.173 2.006 -1.156", "H -0.645 0.240 -2.068", "H 0.143 -0.941 -1.492"], "intermediate 2": ["Si -3.269 -0.056 -1.390", "Si -1.163 0.551 -2.231", "Si 0.091 -1.054 -3.397", "O -0.267 0.180 -0.526", "O -0.416 -1.208 -0.124", "O -0.977 1.774 1.600", "O 1.477 -0.998 3.188", "O 1.737 1.706 2.442", "O -1.219 -0.890 2.469", "O 2.179 -1.873 0.598", "O 2.272 0.883 -0.102", "H -4.213 1.098 -1.508", "H -3.352 -0.513 0.026", "H -3.862 -1.142 -2.228", "H -1.838 0.988 -3.581", "H -0.583 1.908 -1.963", "H 0.877 -0.394 -4.483", "H -0.822 -2.013 -4.090", "H 1.065 -1.873 -2.620", "H -0.802 -1.131 0.790", "H -0.093 1.920 1.997", "H -0.770 1.261 0.780", "H 1.629 -0.035 3.067", "H 1.788 -1.387 2.338", "H 2.333 2.380 2.801", "H 2.051 1.524 1.521", "H -1.300 0.082 2.347", "H -0.303 -0.996 2.823", "H 2.578 -1.025 0.324", "H 1.248 -1.767 0.290", "H 1.331 0.643 -0.344", "H 2.594 1.455 -0.814"]}, "run_times": ["search by a learned potential (OrbMol-v2) plus a model of solvation (32 atoms): 888 s on 32 vCPUs (AMD EPYC).", "convergence of saddles, with the descents to their ends, by B3LYP-D4 in C-PCM water, in PySCF, 4 runs (32 atoms): 795 to 1,003 s each on 16 vCPUs (AMD EPYC, Intel Xeon).", "relaxation of the lowest candidates by B3LYP-D4 in C-PCM water, in PySCF, 4 runs (32 atoms): 434 to 622 s each on 16 vCPUs (AMD EPYC).", "vibrations by B3LYP-D4 in C-PCM water, in PySCF, 6 runs (32 atoms): 593 to 938 s each on 32 vCPUs (AMD EPYC, Intel Xeon).", "def2-TZVPD single points in PySCF, in four functionals in SMD water, and in ωB97M-V also in C-PCM and a vacuum, 7 runs (32 atoms): 639 to 875 s each on 8 vCPUs (AMD EPYC, Intel Xeon).", "search by a learned potential (OrbMol-v2) plus a model of solvation, 3 runs (11 to 21 atoms): 46 to 917 s each on 16 vCPUs (AMD EPYC).", "relaxation of the lowest candidates by B3LYP-D4 in C-PCM water, in PySCF, 5 runs (3 to 21 atoms): 17 to 841 s each on 4 vCPUs (AMD EPYC).", "vibrations by B3LYP-D4 in C-PCM water, in PySCF, 4 runs (3 to 12 atoms): 7 to 183 s each on 4 vCPUs (AMD EPYC).", "vibrations by B3LYP-D4 in C-PCM water, in PySCF (21 atoms): 324 s on 16 vCPUs (AMD EPYC).", "search by a learned potential (OrbMol-v2) plus a model of solvation, 2 runs (3 to 4 atoms): 10 to 60 s each on 4 vCPUs (AMD EPYC).", "def2-TZVPD single points in PySCF, in four functionals in SMD water, and in ωB97M-V also in C-PCM and a vacuum, 5 runs (3 to 21 atoms): 18 to 374 s each on 4 vCPUs (AMD EPYC)."]}